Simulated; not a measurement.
{"formula": "Mg6GaSn2", "space_group": "Immm", "property": "plasma frequency and Fermi velocity", "method": {"name": "r²SCAN", "program": "The DFT code and BoltzTraP2 26.3.1", "known_error": "In our tests on 28 metals, its plasma frequencies missed the measured ones by 13% in the median and were mostly too high, most of all in the magnets Fe and FeSn, at 1.7 and 2.6 times the measured."}, "notes": ["BoltzTraP2 interpolated the bands from 408 irreducible k-points. The sums over the Fermi surface are at 300 K, without spin–orbit coupling. The plasma frequency is Drude's, unscreened. All electrons are taken to have one mean free path λ, which isn't calculated. Correlations that make electrons heavier are left out."], "structure": {"cell": {"a": 4.702, "b": 6.666, "c": 14.146}, "sites": [["Mg", "4g", 0, 0.2349, 0], ["Mg", "8l", 0, 0.2587, 0.3406], ["Ga", "2b", 0, 0.5, 0.5], ["Sn", "4j", 0.5, 0, 0.3336]], "relaxed_in": "r²SCAN", "starting_structure": "a calculated one, made by putting other elements into a structure from the Materials Project or the Crystallography Open Database and relaxing it with the learned potential PET-OMat"}, "values": {"plasma_frequency_eV": 3.67, "rms_fermi_velocity_1e5_m_per_s": 6.79, "resistivity_times_mean_free_path_1e-16_ohm_m2": 26.3, "lowest_plasma_frequency_eV": 3.6, "highest_plasma_frequency_eV": 3.76, "resistivity_times_mean_free_path_along_best_axis_1e-16_ohm_m2": 25.1, "resistivity_times_mean_free_path_along_worst_axis_1e-16_ohm_m2": 28.7}, "ground_state": {"method": "r²SCAN", "program": "dft", "energy_above_hull_meV_per_atom": 22, "magnetic_order": "none"}, "notes_on_the_results": {"notes": ["The plasma frequency is 3.76 eV along a, 3.64 along b and 3.60 along c, with a root mean square of 3.67. On their own k-mesh, these sums have 0.28 states per eV and atom at the Fermi level.", "The resistivity times λ is 25.1 × 10⁻¹⁶ Ω m² along a, 25.5 along b and 28.7 along c, with a harmonic mean of 26.3."]}, "run_times": {"this_property": ["r²SCAN single point with band energies (9 atoms, 192 k-points, bands at 65 k-points): 12 s on 4 vCPUs (AMD EPYC).", "r²SCAN single point with band energies, 4 runs (9 atoms, 192 k-points): from 9 s (bands at 159 k-points) to 12 s (bands at 408 k-points) on 16 vCPUs (AMD EPYC), summing to 43 s.", "BoltzTraP2, band interpolation and Boltzmann transport, 3 runs (9 atoms, 4 bands): from 5 s (65 irreducible k-points) to 5 s (408 irreducible k-points) on 4 vCPUs (Intel Xeon), summing to 15 s.", "Together these used 13 vCPU-minutes."]}}